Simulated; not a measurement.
{"formula": "Li2PaSnCl8", "space_group": "P-1", "property": "refractive index and optical absorption", "method": {"name": "r²SCAN+rVV10 by independent particles, moved to HSE06's gap, without excitons, local fields, phonons or spin–orbit coupling", "program": "dft", "known_error": "We have no test on magnets, and in our tests on 54 other crystals with direct gaps over 1.2 eV, it missed the refractive index measured below the gap by 3% on average."}, "notes": ["Spin–orbit coupling, which is left out, splits a partly filled f shell, and may change the gap and this spectrum markedly.", "The onsets share the error of HSE06's gap. We have no test on such magnets, and in our tests on four magnetic dioxides of actinides HSE06 missed the measured gap by 0.3 eV on average.", "Coordinates of k are in the reciprocal axes of the conventional cell.", "The remaining notes are on the crystal's structure and ground state.", "Few compounds of Pa have been made, so a missing competing phase is likelier than usual.", "A partly filled 5f shell has several states in r²SCAN, and a calculation can end in one that is up to 0.1 eV per atom above the lowest, with another gap and another ranking of the magnetic orders.", "r²SCAN puts the filled 5f levels of protactinium too high and the empty ones too low, so the real gap may be much wider than r²SCAN's, as it was by 1.5 to 2 eV in our tests of three dioxides.", "With spin–orbit coupling a gap in r²SCAN+rVV10 is usually too narrow, so it needn't be nearer the real one than the gap without.", "r²SCAN+rVV10 can choose the wrong magnetic order, or give one to a crystal that really has none."], "caution": "Some of these results are doubtful; see the notes after them.", "values": {"refractive_index_at_long_wavelengths": 1.77, "electronic_permittivity": 3.13, "refractive_index_at_589_nm": 1.8, "refractive_index_at_589_nm_by_polarisation": {"at 31° from b": 1.74, "at 37° from a": 1.81, "at 10° from c": 1.84}, "birefringence_at_long_wavelengths": 0.085, "birefringence_at_589_nm": 0.094, "abbe_number": 35, "onset_of_direct_absorption_at_1_per_μm_eV": 4.74, "onset_above_band_gap_eV": 1.44, "onset_of_direct_absorption_at_10_per_μm_eV": 5.96, "direct_absorption_at_589_nm_per_μm": 0, "efficiency_of_an_ideal_solar_cell_0.5_μm_thick_by_direct_absorption_percent": 0.2}, "structure": {"cell": {"a": 6.326, "b": 6.507, "c": 8.474, "alpha": 72.08, "beta": 90.1, "gamma": 78.72}, "sites": [["Li", "2i", 0.4561, 0.3586, 0.6737], ["Pa", "1a", 0, 0, 0], ["Sn", "1b", 0, 0, 0.5], ["Cl", "2i", 0.1142, 0.2347, 0.1786], ["Cl", "2i", 0.1017, 0.2594, 0.7047], ["Cl", "2i", 0.3873, 0.7487, 0.053], ["Cl", "2i", 0.4107, 0.7393, 0.5557]], "relaxed_in": "r²SCAN+rVV10", "starting_structure": "a calculated one from the Alexandria database"}, "ground_state": {"method": "r²SCAN+rVV10", "program": "dft", "energy_above_hull_meV_per_atom": 58, "magnetic_order": "ferromagnetic", "kind_of_order_is_decided_in_this_method": false}, "notes_on_the_results": {"notes": ["Every transition is moved up by 2.06 eV, which makes the least direct gap 3.30 eV, as in HSE06. That is also its band gap.", "The transition across r²SCAN+rVV10's least direct gap, at the zone-boundary point k = (0.5, 0, −0.5), is forbidden or nearly so: its Kane energy 2|p|²/m is under 0.01 eV. The first transition at that point whose mean Kane energy is 1 eV or more lies 2.65 eV higher.", "Direct absorption that is under 1 per μm, but can still matter in a thick piece, begins at the least direct gap of 3.30 eV.", "Some polarisation reaches 1 per μm at 4.38 eV, and at 4.92 eV all of them do, a spread of 0.54 eV. The first polarisation lies at 39° from a and the last at 55° from c, 45° apart. In between, the strongest absorption falls back to 1.9 per μm, at 4.57 eV.", "Up to 10 eV, the mean ε₂, smoothed by 0.1 eV, has peaks of 0.45 at 5.4 eV, 2.4 at 6.3 eV, 4.7 at 7.3 eV and 4.8 at 8.7 eV.", "The shift exceeds the gap that it corrects, so the strength of the absorption near the edge is uncertain. Where that absorption is strong, the index is uncertain too, even at long wavelengths. In a magnet one shift for all transitions is crude, and those within an ion's own shell, which colour many such crystals, are missing. With Pa, spin–orbit coupling could lower the edge by anything from almost nothing to about 1.2 eV, and no value from this spectrum is corrected for that. If p, d or f levels of Pa form a band edge, spin–orbit coupling mixes them, which can brighten a weak or forbidden transition, though not one that parity forbids, and can shrink the spread between polarisations. r²SCAN+rVV10 misplaces the f levels of Pa, so the transitions from or to them are unreliable.", "The remaining notes are on the crystal's structure and ground state.", "The ground state's moments on protactinium are the spins alone, without the orbital moments that spin–orbit coupling brings. The real moments on protactinium, and their order, may be quite different, or they may vanish.", "The magnetic order is undecided, since the lowest states are too close to rank with confidence."]}, "run_times": {"this_property": ["HSE06 single point with band energies, 2 runs (12 atoms, 24 k-points, bands at 4 k-points, spin-polarised): 5.6 to 8.1 min each on 16 vCPUs (Intel Xeon).", "PBEsol+U single point, 2 runs (12 atoms, 12 k-points, spin-polarised): 16 to 25 s each on 4 vCPUs (Intel Xeon).", "PBEsol+U search for the lowest filling of the orbitals (12 atoms, 12 k-points, spin-polarised, light settings): 47 s on 4 vCPUs (Intel Xeon).", "r²SCAN+rVV10 single point with independent-particle optics, 2 runs (12 atoms, 120 k-points, spin-polarised): 2.2 min (1 k-point for the optics, 31 empty bands) and 14 min (71 empty bands, k·p interpolation between the k-points) on 16 vCPUs (Intel Xeon).", "Together these used 7.9 vCPU-hours."]}}